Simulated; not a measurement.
{"formula": "CuGaS2", "space_group": "I-42d", "property": "large polarons", "method": {"name": "r²SCAN, by Fröhlich's model and Feynman's solution of it, from the band masses, the Born charges and the vibrations at Γ", "program": "dft", "known_error": "In our tests on six simple semiconductors and halides, the electrons' coupling lay within 20% of the value that follows from measurements in five (listed by Devreese, arXiv:cond-mat/0004497) and was half of it in CuCl (whose measured phonon we took from memory), and holes, edges of d or f bands and compounds of Pb, Bi or Po weren't tested."}, "notes": ["Masses are in electron masses, at the polar phonons' energy from each band edge, and α is the Fröhlich coupling. The model leaves out short-range forces, which can trap a carrier whatever its α.", "The remaining notes are on the crystal's structure and ground state.", "r²SCAN puts Cu's and Ag's filled d levels too high, so such a compound's gap is typically 0.6 to 1.1 eV too narrow, and can close."], "caution": "Some of these results are doubtful; see the notes after them.", "values": {"electron_frohlich_coupling": 0.246, "electron_polaron_binding_meV": 10, "electron_polaron_mass_m_e": 0.19, "hole_frohlich_coupling": 0.488, "hole_polaron_binding_meV": 20, "hole_polaron_mass_m_e": 0.86, "mean_longitudinal_polar_phonon_meV": 41}, "structure": {"cell": {"a": 5.319, "c": 10.513}, "sites": [["Cu", "4a", 0, 0, 0], ["Ga", "4b", 0, 0, 0.5], ["S", "8d", 0.2501, 0.25, 0.125]], "relaxed_in": "r²SCAN", "starting_structure": "a measured one from the Crystallography Open Database"}, "ground_state": {"method": "r²SCAN", "program": "dft", "energy_above_hull_meV_per_atom": 0, "magnetic_order": "none"}, "notes_on_the_results": {"notes": ["ε∞ is 7.43 and ε₀ is 9.76, and 1/ε∞ − 1/ε₀, as a mean over directions, is 0.0321. The longitudinal polar modes that screen most lie between 34 and 48 meV.", "Electrons, at Γ: the conductivity mass is 0.18, and α uses ⟨√m⟩² = 0.18. Summed over the polar modes, α is 0.25, and with a mean phonon of 41 meV the length √(ħ/2mω) is 22.8 Å. The polaron is bound by 10.2 meV, and its mass is 0.19.", "Holes, at Γ: the conductivity mass is 0.78, and α uses ⟨√m⟩² = 0.72. Summed over the polar modes, α is 0.49, and with a mean phonon of 42 meV the length √(ħ/2mω) is 11.3 Å. The polaron is bound by 20.5 meV, and its mass is 0.86. With the band's anisotropy, the coupling adds to the polaron's mass, to first order, as α = 0.55 would in a round band. By direction and band, the masses run from about 0.24 to 0.99 or more, so one mass stands for them only roughly.", "Each band within 0.12 eV of an edge is calculated out to 0.4 Å⁻¹ from it, and interpolated smoothly between the calculated directions. The conductivity mass is from the carriers' mean squared speed in those bands, by Boltzmann's weights. Their kT is set to two fifths of the phonons' energy, so that a parabolic band's current would be carried at that energy.", "For the coupling and the range of masses, a band is taken as a parabola in each direction, which understates α and the polaron's mass where it flattens further out. Where it doesn't reach the phonons' energy, the parabola is fitted where it comes nearest to that, and is rough. In the coupling, a split-off band counts by its Boltzmann factor at 300 K, or is left out if it's over 0.04 eV away and flat in some direction. A polaron's mass is the conductivity mass times the factor that Feynman's whole solution gives for the ellipsoid that best fits its band.", "With so narrow a calculated gap, ε∞ and a light band's mass can be far off, and the polarons' values with them."]}, "run_times": {"this_property": ["r²SCAN DFPT Γ-point phonons, permittivity and Born charges with their ground state (8 atoms, 147 k-points, 960-point k-mesh for the field's response in a reduced basis): 5.2 min on 16 vCPUs (AMD EPYC).", "r²SCAN single point with band energies (8 atoms, 75 k-points, bands at 49 k-points): 10 s on 4 vCPUs (AMD EPYC).", "Together these used 84 vCPU-minutes."]}}